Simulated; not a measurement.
{"formula": "Cu3PSe3S", "space_group": "Cm", "property": "refractive index and optical absorption", "method": {"name": "r²SCAN by independent particles, moved to HSE06's gap, without excitons, local fields, phonons or spin–orbit coupling", "program": "dft", "known_error": "In our tests on 54 crystals with direct gaps over 1.2 eV, it missed the refractive index measured below the gap by 3% on average, while Abbe numbers were about a quarter too high, and absorption near the edge was often only half the measured."}, "notes": ["The onsets share the error of HSE06's gap. In our tests on 80 compounds of Cu or Ag, HSE06 missed the measured gap by 0.35 eV on average, and was usually too narrow.", "The remaining notes are on the crystal's structure and ground state.", "r²SCAN puts Cu's and Ag's filled d levels too high, so such a compound's gap is typically 0.6 to 1.1 eV too narrow, and can close."], "caution": "Some of these results are doubtful; see the notes after them.", "values": {"refractive_index_at_long_wavelengths": 3.23, "electronic_permittivity": 10.4, "refractive_index_at_589_nm": 3.62, "refractive_index_at_589_nm_by_polarisation": {"at 15° from a": 3.33, "along b": 3.51, "at 21° from c": 4.0}, "birefringence_at_long_wavelengths": 0.122, "birefringence_at_589_nm": 0.673, "abbe_number": null, "onset_of_direct_absorption_at_1_per_μm_eV": 1.32, "onset_above_band_gap_eV": 0.19, "onset_of_direct_absorption_at_10_per_μm_eV": 1.8, "direct_absorption_at_589_nm_per_μm": 28, "efficiency_of_an_ideal_solar_cell_0.5_μm_thick_by_direct_absorption_percent": 27.0}, "structure": {"cell": {"a": 7.631, "b": 7.695, "c": 6.525, "beta": 125.22}, "sites": [["Cu", "2a", 0, 0, 0], ["Cu", "4b", 0.0212, 0.2647, 0.5258], ["P", "2a", 0.5214, 0, 0.0083], ["Se", "2a", 0.1549, 0, 0.7592], ["Se", "4b", 0.1386, 0.2603, 0.2569], ["S", "2a", 0.6314, 0, 0.7751]], "relaxed_in": "r²SCAN", "starting_structure": "a calculated one from the Open Quantum Materials Database"}, "ground_state": {"method": "r²SCAN", "program": "dft", "energy_above_hull_meV_per_atom": 11, "magnetic_order": "none"}, "notes_on_the_results": {"notes": ["Every transition is moved up by 0.74 eV, which makes the least direct gap 1.26 eV, as in HSE06. The band gap in HSE06 is 1.13 eV, and without phonons nothing is absorbed between the two.", "The transition across r²SCAN's least direct gap, at Γ, is allowed: its Kane energy 2|p|²/m is 1.2 eV, as a mean over polarisations. Another strong transition lies only 0.09 eV higher, and isn't counted.", "Some polarisation reaches 1 per μm at 1.28 eV, and at 1.42 eV all of them do, a spread of 0.14 eV.", "Up to 8 eV, the mean ε₂, smoothed, has peaks of 9.3 at 2.1 eV, 13 at 3.6 eV and 7.8 at 6.8 eV.", "Light of 589 nm lies above the direct gap, so the index there is the real part of a complex one, which we haven't tested and which can change fast with the wavelength. The mean index doesn't rise from 656 nm to 486, where it is 4.19 and 2.88, so it has no Abbe number.", "Sunlight (AM1.5G) offers 43.3 mA/cm² above the band gap of 1.13 eV, of which a film 500 nm thick on a mirror, with no reflection at its front, absorbs 35.1. With only the radiative loss of a perfect absorber with that gap, a film's efficiency would be 27.0%. That is as uncertain as the absorption near the edge.", "The shift exceeds the gap that it corrects, so the strength of the absorption near the edge is uncertain. Local fields, which are strong in a molecule or a molecular ion, would lower the index most along its bonds, and can halve the birefringence.", "The remaining notes are on the crystal's structure and ground state.", "The crystal lies 11 meV per atom above another structure of this formula, one from our own calculations in space group Pmn2_1."]}, "run_times": {"this_property": ["HSE06 single point with band energies (8 atoms, 100 k-points, bands at 3 k-points): 95 s on 16 vCPUs (AMD EPYC).", "r²SCAN single point with independent-particle optics, 2 runs (8 atoms, 200 k-points): 44 s (1 k-point for the optics, 12 empty bands) and 9.5 min (31 empty bands) on 4 vCPUs.", "Together these used 66 vCPU-minutes."]}}